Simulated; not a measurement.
{"formula": "Rb2GeSi3O9", "space_group": "P6_3/m", "property": "spin–orbit splittings at the band edges", "method": {"name": "r²SCAN with spin–orbit coupling", "program": "dft", "known_error": "In our tests on 11 semiconductors with no atom heavier than tellurium, r²SCAN's split-off energies were typically 5% under the measured ones (in Carrier and Wei, arXiv:cond-mat/0403409), while its gaps are usually too narrow, and its spin splittings have had only one test against measurement (Sakano et al., arXiv:1205.3005)."}, "notes": ["The bands, and so the gap, were made self-consistent with spin–orbit coupling, with no atom moved.", "The crystal has an inversion, which with time reversal keeps every level twofold, so no band's spins are split.", "The remaining notes are on the crystal's structure and ground state.", "The gap in r²SCAN is typically 20 to 30% too narrow, by our tests."], "structure": {"cell": {"a": 6.828, "c": 9.753}, "sites": [["Rb", "4f", "1/3", "2/3", 0.0595], ["Ge", "2b", 0, 0, 0], ["Si", "6h", 0.3728, 0.1392, 0.25], ["O", "6h", 0.4988, 0.4175, 0.25], ["O", "12i", 0.034, 0.7919, 0.6092]], "relaxed_in": "r²SCAN", "starting_structure": "a calculated one from the Materials Cloud three-dimensional crystals database, as copied in the data set Massive Atomic Diversity"}, "values": {"r²SCAN_gap_without_the_coupling_eV": 5.16, "r²SCAN_gap_with_the_coupling_eV": 5.16, "valence_top_at": "M", "conduction_bottom_at": "Γ", "valence_spin_splitting_meV": 0, "valence_spin_splitting_coefficient_α_eV_Å": 0, "conduction_spin_splitting_meV": 0, "conduction_spin_splitting_coefficient_α_eV_Å": 0}, "ground_state": {"method": "r²SCAN", "program": "dft", "energy_above_hull_meV_per_atom": 0, "magnetic_order": "none"}, "notes_on_the_results": {"notes": ["Without the coupling, neither edge is a threefold level that lies clear of the other bands, so no split-off energy is given."]}, "run_times": {"this_property": ["r²SCAN+SOC single point with band energies (30 atoms, 48 k-points, with a search for the band edges over many further k-points): 21 s on 16 vCPUs (AMD EPYC)."]}}